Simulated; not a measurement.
{"formula": "CsPd2Bi2", "space_group": "C2/m", "property": "vacancy", "of": {"defect": "Pd vacancy", "charge": 0}, "method": {"name": "r²SCAN+rVV10 supercell, relaxed in a fixed cell", "program": "dft", "known_error": "In 25 pure metals the vacancy's energy was 0.3 eV from the measured one on average and up to 1.1 eV off; no alloy or metallic compound was checked, and of magnetic compounds only two oxides, whose O vacancies were 0.3 and 0.9 eV too high."}, "notes": ["It is in a supercell of 60 atoms that repeats every 13.1 Å.", "In the compound the chemical potential of Pd is at most its element's, and wherever it is lower, the vacancy costs less by as much.", "The values leave out spin–orbit coupling."], "structure": {"cell": {"a": 6.389, "b": 7.339, "c": 6.997, "beta": 111.22}, "sites": [["Cs", "2a", 0, 0, 0], ["Pd", "4h", 0, 0.1979, 0.5], ["Bi", "4i", 0.3783, 0, 0.6692]], "relaxed_in": "r²SCAN+rVV10", "starting_structure": "a calculated one from the Alexandria database"}, "values": {"formation_energy_with_its_atom_put_in_its_element_eV": 0.7, "the_same_with_no_atom_moved_eV": 1.08, "element_as": "fcc Pd (space group Fm-3m, ferromagnetic in r²SCAN+rVV10, unlike the real metal; the moments lower that metal by about 10 meV per Pd atom)", "change_of_net_moment_muB": 0.0}, "ground_state": {"method": "r²SCAN+rVV10", "program": "dft", "energy_above_hull_meV_per_atom": 18, "magnetic_order": "none"}, "notes_on_the_results": {"notes": ["Relaxing moves the nearest atoms: 4 Bi by 0.26 Å inwards on average; 1 Pd by 0.07 Å outwards.", "A learned potential (PET-OMat) gave DFT its first guess, and found no other low minimum by pushing the atoms around this vacancy. From the undistorted crystal, DFT reached the same energy."]}, "run_times": {"this_property": ["The learned potential PET-OMat, relaxations of a supercell with a vacancy (59 atoms, 1 defect position): 59 s on 16 vCPUs (AMD EPYC).", "r²SCAN+rVV10 relaxation in a fixed cell, 3 runs (2×2×2 k-mesh): from 38 s (59 atoms, 6 steps) to 66 s (59 atoms, 5 steps) on 16 vCPUs, summing to 2.5 min.", "r²SCAN+rVV10 single point, 8 runs: from 10 s (5 atoms, 960 k-points) to 7.0 min (59 atoms, 80 k-points) on 16 vCPUs, summing to 17 min.", "r²SCAN+rVV10 single point (5 atoms, 96 k-points): 15 s on 4 vCPUs (Intel Xeon).", "Together these used 5.6 vCPU-hours.", "Its runs, timed or not, include those on the perfect crystal, but not any shared ones behind its element's energy."]}}